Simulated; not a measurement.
{"material": "amorphous Zr₆₃B₂₂Au₁₅", "family": "amorphous metals", "design": {"base": "Zr", "second": "Au", "second_percent": 15, "third": "B", "third_percent": 22, "fourth": null, "fourth_percent": 0}, "nominal_atomic_percent": {"Au": 15.0, "B": 22.0, "Zr": 63.0}, "method": "One cell of this glass, which learned potentials quenched from the melt and DFT then relaxed. One cell's values scatter about the glass's. So fast a quench leaves more disorder than a real glass has, and the composition may really crystallise or unmix. VASP then calculated the cells in r²SCAN at one k-point, without spin. A cell counts as relaxed if no force is over 0.15 eV/Å. For the moduli, our DFT code relaxed the atoms of this cell further, to a tolerance of 0.01 eV/Å, in r²SCAN at one k-point, at VASP's volume and with spin treated as in VASP. No atom moved by more than 0.06 Å. Our DFT code then relaxed the atoms again under each of six strains, at ±1%. A cell gives no moduli if an atom then moves by over 0.15 Å. One k-point is coarse for a metal, so a finer mesh could move the moduli either way. The moduli are Voigt's averages, an upper bound. Neighbours are counted within the mean of their solid-angle shells (but within 0.4 Å of the sum of their covalent radii for a pair of B or P with B, Si, P or Ge), and their means are over the atoms. The mean bond length averages each kind of bond's median. The formation energy is from the elements' crystals and molecules, whose runs had their own cutoff and k-meshes, with no correction.", "check_against_measurements": {"summary": "Against measurements on amorphous metals, this method's mean error, and its root-mean-square error in a change, were: density 3% high and 9% (31 cases); Young's modulus 9% low and 17% (58 cases, and 2 with no value). Over amorphous materials of all sorts, they were 1% high and 2% for 50 bond lengths, and 1% high and 13% for 53 coordination numbers. No formation energy or thermal conductivity was compared. Magnetisations were compared almost only for alloys rich in Fe, Co and Ni. The spins start parallel, so a dilute alloy can keep a moment here and really be no ferromagnet, as Co₄₅Y₅₅ did, with 0.12 T. Moduli for which DFT relaxed the atoms under strain, as here, weren't compared with measurements. In those that were, a learned potential proposed how the atoms shift, which relaxes them less fully, and so gives stiffer values. So this record's method is probably further below measured moduli, on average, than that comparison shows.", "properties": {"density": {"bar": "missed, with an error in a change of 9%, against a bar of 5.5% and 80% for predicting no change", "least_change_taken_as_resolved": "10%"}, "Young's modulus": {"bar": "unchecked", "least_change_taken_as_resolved": "22%"}}}, "atoms_in_the_cell": {"Au": 15, "B": 21, "Zr": 62}, "density_g_per_cm3": 7.947, "youngs_modulus_gpa": 74.202, "mean_coordination": 11.51, "mean_bond_length_angstrom": 2.976, "formation_energy_ev_per_atom": -0.309, "bulk_modulus_gpa": 114.817, "shear_modulus_gpa": 26.648, "failures": [], "structure_from_the_learned_potential": {"cubic_cell_side_angstrom": 12.302, "positions_angstrom": {"Au": [[1.25, 0.11, 10.682], [3.736, 3.489, 9.574], [9.826, 10.346, 6.749], [11.451, 9.079, 10.825], [9.078, 9.076, 3.967], [7.427, 2.805, 8.282], [0.088, 2.827, 6.987], [8.6, 6.953, 1.711], [11.37, 11.477, 8.93], [4.931, 8.712, 5.239], [6.796, 5.8, 11.163], [7.43, 9.081, 12.209], [4.955, 1.249, 8.508], [10.552, 12.052, 2.407], [11.749, 8.674, 5.325]], "B": [[6.243, 10.991, 5.345], [0.38, 0.219, 3.264], [2.165, 2.96, 0.734], [7.217, 0.915, 11.624], [6.026, 2.761, 1.412], [7.3, 1.935, 0.65], [4.18, 9.889, 9.747], [3.382, 8.55, 10.396], [6.222, 5.004, 5.666], [2.1, 11.409, 6.827], [4.168, 6.017, 2.666], [11.649, 6.278, 10.906], [8.573, 7.721, 8.445], [4.673, 10.898, 4.534], [9.402, 6.242, 8.468], [1.221, 1.667, 3.298], [6.675, 10.393, 8.522], [7.885, 5.199, 5.588], [3.325, 4.693, 3.212], [4.365, 11.626, 2.99], [10.481, 3.204, 2.126]], "Zr": [[3.478, 9.323, 2.764], [7.813, 2.668, 5.508], [5.741, 7.175, 1.303], [9.283, 7.171, 10.736], [3.254, 1.615, 11.454], [10.16, 0.998, 7.192], [8.847, 0.866, 9.874], [9.579, 2.067, 12.298], [9.729, 4.144, 6.981], [9.179, 4.16, 10.103], [9.451, 6.996, 6.086], [7.234, 12.266, 7.277], [1.37, 7.245, 9.826], [4.227, 6.066, 10.256], [11.286, 2.116, 4.261], [1.636, 9.792, 11.997], [6.983, 5.798, 7.865], [11.659, 5.175, 8.818], [2.169, 1.193, 7.94], [5.871, 11.701, 10.315], [5.666, 0.795, 4.492], [11.07, 7.027, 3.104], [11.687, 2.132, 9.93], [4.188, 4.378, 0.743], [8.251, 1.907, 2.781], [6.505, 10.162, 2.978], [12.222, 11.613, 5.824], [3.511, 2.182, 2.58], [2.955, 7.208, 0.363], [0.144, 7.355, 0.691], [0.037, 5.713, 5.695], [2.296, 4.938, 7.75], [2.071, 9.175, 5.837], [4.61, 9.844, 12.25], [5.464, 0.434, 1.065], [4.843, 3.299, 6.641], [2.543, 12.194, 4.58], [9.479, 4.707, 3.771], [2.283, 12.09, 1.51], [4.48, 10.952, 7.24], [10.723, 4.955, 0.398], [7.781, 4.363, 1.004], [11.161, 8.19, 8.2], [0.8, 4.282, 2.398], [1.856, 10.274, 8.894], [11.096, 11.647, 11.757], [8.22, 11.62, 0.644], [1.837, 6.861, 3.431], [4.078, 6.073, 5.291], [8.815, 10.101, 9.475], [0.075, 1.808, 1.084], [10.032, 9.319, 1.182], [3.897, 7.934, 8.007], [0.381, 10.09, 2.913], [6.201, 8.453, 9.75], [6.996, 6.923, 4.218], [7.267, 9.093, 6.704], [8.689, 11.816, 4.602], [5.795, 4.133, 3.499], [1.325, 4.496, 11.334], [6.278, 2.885, 10.903], [2.179, 3.354, 5.01]]}}, "structure_relaxed_by_dft": {"cubic_cell_side_angstrom": 12.268, "positions_angstrom": {"Au": [[1.269, 12.263, 10.683], [3.47, 3.27, 9.531], [9.737, 10.167, 6.869], [11.509, 9.069, 10.798], [9.055, 8.996, 3.892], [7.369, 2.736, 8.215], [12.259, 2.843, 7.032], [8.577, 6.944, 1.748], [11.386, 11.435, 8.904], [4.741, 8.67, 4.986], [6.49, 5.747, 11.281], [7.455, 9.038, 0.014], [4.891, 1.15, 8.497], [10.615, 12.082, 2.322], [11.635, 8.607, 5.288]], "B": [[6.281, 11.023, 5.29], [0.308, 0.284, 3.349], [2.157, 2.988, 0.724], [7.213, 0.943, 11.624], [6.069, 2.758, 1.522], [7.294, 1.976, 0.652], [4.509, 9.827, 9.385], [3.654, 8.511, 10.164], [6.224, 4.932, 5.694], [1.991, 11.316, 6.783], [4.232, 5.9, 2.696], [11.755, 6.598, 10.888], [8.557, 7.76, 8.492], [4.687, 10.936, 4.457], [9.328, 6.226, 8.528], [1.198, 1.744, 3.315], [5.998, 10.006, 8.504], [7.892, 5.159, 5.577], [3.353, 4.595, 3.242], [4.324, 11.785, 3.006], [10.454, 3.303, 2.083]], "Zr": [[3.404, 9.557, 2.572], [7.799, 2.665, 5.512], [5.703, 7.402, 1.657], [9.322, 7.144, 10.825], [3.252, 1.49, 11.496], [10.075, 0.935, 7.172], [8.753, 0.858, 9.835], [9.576, 2.209, 12.183], [9.718, 4.192, 6.956], [8.711, 4.291, 10.047], [9.376, 7.045, 6.097], [7.171, 12.088, 7.371], [1.532, 7.288, 9.684], [4.165, 5.839, 9.826], [11.27, 2.203, 4.276], [1.666, 9.668, 12.067], [6.94, 5.89, 7.749], [11.463, 5.149, 9.082], [2.091, 1.153, 7.827], [5.97, 11.672, 10.315], [5.69, 0.867, 4.503], [11.17, 6.967, 3.009], [11.789, 2.141, 9.933], [4.192, 4.335, 0.777], [8.347, 1.899, 2.754], [6.528, 10.206, 2.969], [12.086, 11.523, 5.855], [3.495, 2.129, 2.568], [3.334, 7.233, 0.168], [0.395, 7.342, 0.732], [12.226, 5.71, 5.684], [2.079, 4.812, 7.703], [1.946, 9.133, 5.833], [4.542, 10.0, 12.038], [5.468, 0.456, 1.063], [4.777, 3.268, 6.728], [2.475, 12.178, 4.553], [9.486, 4.75, 3.785], [2.127, 12.043, 1.475], [4.395, 11.035, 6.983], [10.808, 4.984, 0.276], [7.778, 4.416, 1.032], [11.179, 8.052, 8.252], [0.897, 4.344, 2.447], [2.058, 10.256, 8.922], [11.057, 11.642, 11.72], [8.244, 11.585, 0.579], [2.019, 6.896, 3.374], [4.093, 5.936, 5.343], [8.792, 10.072, 9.535], [0.06, 1.88, 1.065], [10.083, 9.274, 1.211], [4.081, 7.992, 7.789], [0.378, 10.065, 2.98], [6.299, 8.162, 9.92], [6.942, 6.907, 4.284], [7.135, 9.051, 6.671], [8.688, 11.685, 4.633], [5.814, 4.054, 3.547], [1.438, 4.518, 11.307], [6.145, 2.807, 10.893], [2.185, 3.305, 5.041]]}}, "run_times": ["tight r²SCAN relaxation in our DFT code, 6 runs (98 to 102 atoms): 46 to 158 s each on 16 vCPUs (AMD EPYC, Intel Xeon).", "r²SCAN relaxations in our DFT code at a strain of each sign, 23 runs (98 to 102 atoms): 66 to 230 s each on 16 vCPUs (AMD EPYC, Intel Xeon)."]}